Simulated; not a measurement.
{"material": "amorphous SiO₂/largely crystalline HfO₂ with an oxide layer of 50% Hg and 50% Lu", "family": "dipole layers between amorphous silica and largely crystalline hafnia", "design": {"dopant": "Lu", "codopant": "Hg", "share": 50}, "added_cations_1e14_per_cm2": {"Hg": 3.63, "Lu": 3.63}, "method": "Learned potentials made this structure. NEP89 quenched the two films, and PET-MAD relaxed them, and then, with every mass set to 25 u, melted the middle of the stack at 5000 K, held it at 3200 K for 4.5 ps, cooled it to 1400 K in 9 ps and then to 100 K, and relaxed it. r²SCAN at 500 eV (PAW, Γ point, dipole correction) then relaxed it for up to 12 steps, towards 0.12 eV/Å. Atoms tagged 0 stayed where the potentials put them, and those tagged 2 moved as one body. The undoped stacks' and crystalline oxides' values were calculated beforehand in the DFT code, with the same PAW files. A threshold shift is the vacuum step of a blank, which is the same stack with a layer of HfO₂, less this stack's.", "check_against_measurements": "This method missed its check: for six elements, differences between mean shifts were 0.32 V off, where 0.25 was allowed and predicting no change gives 0.44. That supports a large change's direction, and not its size. The other quantities are unchecked. No measured shift was compared for Hg. No measured shift was compared for Lu.", "limits": "There is no silicon channel, gate metal or fixed charge, and the layer was put at the interface by hand. The potentials have no explicit long-range electrostatics. PET-MAD's energies favour large dipoles more than r²SCAN's do, so it probably exaggerates differences between layers. The slab's free faces can set its gap. The melt's height is fixed by an assumed volume for each oxide, which the added thickness mostly repeats.", "note": "This is one small glass. Its step scatters from glass to glass by 0.6 to 1.2 V, depending on the layer, so only the mean of many is a prediction. A state's shares are as the DFT code divides it among the atoms, and another division would give other shares.", "zero_of_the_shifts": "The blank only adds HfO₂ to HfO₂, which should shift nothing, yet its vacuum step lies 0.26 ± 0.05 V from that of the stack with no layer, for an unknown cause. So the zero of these shifts is unsure by about that much, and those from the blank were mostly more negative than the measured ones.", "r2SCAN": {"vacuum_step_hafnia_less_silica_eV": 0.02, "slab_gap_eV": 2.398, "highest_filled_state_shares": {"O": 0.95, "Si": 0.0, "Hf": 0.05, "Hg": 0.0, "Lu": 0.0}, "lowest_empty_state_shares": {"O": 0.46, "Si": 0.01, "Hf": 0.06, "Hg": 0.45, "Lu": 0.02}, "threshold_shift_V": -1.716, "largest_force_left_eV_per_angstrom": 0.834, "dopants": {"Hg": {"effective_coordination_number": 2.46, "oxygen_bond_angstrom": 2.077, "share_of_its_oxygens_on_Si": 0.3, "share_of_its_oxygens_on_Hf": 0.7}, "Lu": {"effective_coordination_number": 5.26, "oxygen_bond_angstrom": 2.216, "share_of_its_oxygens_on_Si": 0.22, "share_of_its_oxygens_on_Hf": 0.83}}, "Si_O_Si_bridges": 43, "oxygens_on_one_Si": 10, "O_O_bonds": 0}, "structure_from_the_learned_potentials": {"cell_angstrom": [10.5, 10.5, 29.0], "elements": "O O O O O Si Si O O O O O O O Si O O Si O O O Si Si Si Si O O Si O O O Si O Si O O O O O O O Si O O O Si O Si O O Si Si O O Si O Si O O Si Si O O O Si O Si O O Si O Si O O O O Hf Hf O Hf Hf O O O O O O O O Hf O O Hf Hf O Hf O Hf Hf O O O Hf O Hf Hf O Hf O Hf O O O O Hf O Hf Hf O Hf O Hf O Hf O O O O O O O O O O O O O O O Hf Hf Hf O O Hg O Lu O O O O Hg Lu O O Hg O O O Lu Lu Hg", "tags": "000100001100000111100001011101001111100100100110101111101101001110011110211212212211111222212122211111211222112122121222111211122212112221212112111111111111111111", "positions_angstrom": [[8.595, 2.858, 5.231], [7.49, 2.323, 7.541], [4.572, 2.184, 7.826], [2.817, 6.709, 11.308], [8.938, 7.068, 8.482], [7.246, 3.088, 6.132], [4.482, 1.883, 6.236], [7.182, 4.684, 6.415], [9.447, 4.212, 12.219], [4.845, 9.618, 9.861], [0.291, 10.341, 7.896], [3.583, 8.041, 5.779], [9.866, 8.601, 6.189], [5.073, 6.066, 6.343], [10.054, 2.414, 5.833], [1.427, 4.694, 12.327], [2.254, 2.516, 16.054], [3.999, 2.665, 9.293], [3.175, 1.247, 9.535], [5.875, 2.416, 5.552], [7.478, 7.368, 6.381], [3.532, 6.531, 6.383], [8.811, 2.454, 8.463], [4.184, 6.608, 12.242], [6.568, 6.095, 6.918], [8.749, 3.652, 9.568], [2.255, 9.59, 10.443], [0.806, 1.935, 15.529], [2.935, 6.519, 7.904], [3.404, 4.218, 9.573], [10.207, 0.818, 5.495], [3.209, 9.513, 6.367], [4.871, 5.195, 11.846], [10.033, 8.552, 11.676], [0.739, 9.27, 12.535], [1.552, 1.254, 11.963], [9.008, 1.139, 9.383], [2.65, 5.409, 5.569], [6.499, 6.269, 8.539], [5.084, 2.754, 10.507], [4.184, 0.282, 5.991], [2.167, 3.931, 6.11], [1.1, 5.617, 9.77], [8.343, 9.506, 8.008], [10.048, 2.59, 7.443], [7.661, 6.859, 9.513], [7.069, 3.659, 11.723], [9.527, 10.202, 8.905], [8.092, 5.87, 10.754], [0.786, 3.398, 5.407], [0.207, 4.169, 13.315], [1.952, 10.2, 11.918], [9.894, 9.299, 10.233], [3.115, 9.817, 12.98], [1.372, 5.994, 11.329], [2.064, 4.099, 7.745], [3.379, 10.107, 9.392], [3.565, 6.856, 13.725], [1.741, 9.798, 5.771], [8.359, 4.259, 11.004], [8.673, 8.107, 7.213], [3.147, 9.31, 7.969], [0.13, 6.979, 11.687], [5.157, 7.819, 11.822], [5.887, 8.981, 10.943], [3.262, 2.797, 5.706], [2.335, 5.307, 8.816], [7.088, 8.212, 10.142], [6.506, 10.188, 11.79], [5.46, 3.685, 11.815], [8.724, 8.389, 12.548], [0.245, 10.005, 6.305], [3.921, 2.846, 23.702], [5.54, 2.669, 20.051], [10.26, 2.44, 16.671], [1.48, 2.845, 23.763], [6.482, 0.961, 19.112], [2.629, 4.595, 23.337], [9.129, 8.094, 21.748], [10.121, 1.039, 19.416], [0.04, 6.344, 22.238], [9.17, 9.85, 23.699], [1.711, 5.49, 16.729], [5.45, 6.279, 20.009], [10.39, 7.679, 17.696], [4.652, 7.982, 17.974], [4.204, 0.786, 17.945], [9.169, 2.849, 23.701], [6.728, 2.847, 23.756], [2.628, 1.094, 23.336], [6.409, 1.097, 21.938], [7.737, 7.303, 18.609], [7.875, 4.596, 23.33], [9.295, 8.357, 19.39], [1.479, 9.843, 23.761], [0.042, 2.846, 22.232], [9.132, 1.103, 21.745], [3.105, 0.247, 19.456], [0.922, 9.308, 16.918], [6.436, 9.874, 17.798], [8.633, 7.343, 15.347], [10.405, 3.083, 20.041], [2.628, 8.093, 23.338], [4.942, 2.94, 13.176], [6.769, 6.32, 15.86], [5.29, 6.347, 22.228], [6.404, 4.597, 21.939], [7.876, 8.096, 23.33], [0.786, 7.88, 15.297], [2.378, 8.375, 14.229], [3.881, 1.097, 21.751], [0.089, 9.788, 20.228], [6.728, 6.347, 23.754], [3.922, 9.849, 23.708], [6.15, 8.218, 19.379], [3.88, 8.101, 21.752], [4.957, 9.518, 16.541], [7.878, 1.097, 23.328], [1.157, 1.096, 21.947], [0.044, 9.844, 22.232], [7.704, 9.604, 19.904], [9.3, 4.786, 19.711], [6.748, 5.829, 14.001], [5.291, 2.846, 22.23], [5.927, 8.172, 15.516], [5.629, 5.102, 17.029], [3.008, 9.094, 15.897], [1.155, 4.597, 21.951], [1.481, 6.344, 23.769], [3.924, 6.347, 23.705], [10.145, 4.727, 17.92], [6.729, 9.847, 23.756], [9.896, 10.175, 17.889], [10.148, 6.524, 20.131], [9.126, 4.602, 21.746], [3.877, 4.601, 21.748], [9.17, 6.346, 23.71], [8.326, 1.718, 18.914], [1.157, 8.091, 21.95], [10.212, 6.172, 16.34], [5.29, 9.848, 22.233], [5.476, 4.472, 19.017], [6.33, 2.351, 17.467], [6.406, 8.098, 21.94], [8.172, 9.524, 14.966], [7.541, 4.388, 18.969], [4.405, 2.462, 16.612], [0.48, 2.782, 14.088], [5.071, 9.987, 20.096], [1.609, 1.506, 18.956], [5.018, 0.73, 15.346], [5.915, 0.231, 13.613], [1.53, 3.544, 17.916], [3.66, 3.777, 18.251], [2.21, 9.351, 18.466], [3.225, 6.628, 17.422], [0.812, 0.323, 15.423], [10.334, 5.378, 14.303], [8.391, 5.077, 16.181], [8.598, 6.437, 13.362], [8.255, 3.241, 17.233], [3.145, 2.184, 12.709]]}, "structure_after_r2SCAN": {"cell_angstrom": [10.5, 10.5, 29.0], "elements": "O O O O O Si Si O O O O O O O Si O O Si O O O Si Si Si Si O O Si O O O Si O Si O O O O O O O Si O O O Si O Si O O Si Si O O Si O Si O O Si Si O O O Si O Si O O Si O Si O O O O Hf Hf O Hf Hf O O O O O O O O Hf O O Hf Hf O Hf O Hf Hf O O O Hf O Hf Hf O Hf O Hf O O O O Hf O Hf Hf O Hf O Hf O Hf O O O O O O O O O O O O O O O Hf Hf Hf O O Hg O Lu O O O O Hg Lu O O Hg O O O Lu Lu Hg", "tags": "000100001100000111100001011101001111100100100110101111101101001110011110211212212211111222212122211111211222112122121222111211122212112221212112111111111111111111", "positions_angstrom": [[8.595, 2.858, 5.231], [7.49, 2.323, 7.541], [4.572, 2.184, 7.826], [2.909, 6.726, 11.069], [8.938, 7.068, 8.482], [7.246, 3.088, 6.132], [4.482, 1.883, 6.236], [7.182, 4.684, 6.415], [9.481, 4.277, 12.151], [4.862, 9.73, 9.789], [0.291, 10.341, 7.896], [3.583, 8.041, 5.779], [9.866, 8.601, 6.189], [5.073, 6.066, 6.343], [10.054, 2.414, 5.833], [1.471, 4.846, 12.298], [2.258, 2.908, 15.917], [4.023, 2.698, 9.286], [3.179, 1.305, 9.542], [5.875, 2.416, 5.552], [7.478, 7.368, 6.381], [3.532, 6.531, 6.383], [8.811, 2.454, 8.463], [4.222, 6.734, 12.093], [6.568, 6.095, 6.918], [8.694, 3.656, 9.567], [2.211, 9.676, 10.378], [0.85, 2.211, 15.448], [2.935, 6.519, 7.904], [3.4, 4.23, 9.58], [10.207, 0.818, 5.495], [3.209, 9.513, 6.367], [5.017, 5.384, 11.698], [10.043, 8.604, 11.66], [0.715, 9.436, 12.495], [1.445, 1.432, 11.815], [9.01, 1.142, 9.375], [2.65, 5.409, 5.569], [6.499, 6.269, 8.539], [5.15, 2.836, 10.464], [4.184, 0.282, 5.991], [2.167, 3.931, 6.11], [1.068, 5.609, 9.727], [8.343, 9.506, 8.008], [10.048, 2.59, 7.443], [7.651, 6.893, 9.502], [7.073, 3.756, 11.8], [9.527, 10.202, 8.905], [8.068, 5.911, 10.734], [0.786, 3.398, 5.407], [0.202, 4.389, 13.245], [1.88, 10.39, 11.803], [9.912, 9.324, 10.21], [3.092, 10.044, 12.823], [1.433, 6.092, 11.237], [2.064, 4.099, 7.745], [3.374, 10.163, 9.362], [3.473, 6.976, 13.519], [1.741, 9.798, 5.771], [8.352, 4.314, 10.998], [8.673, 8.107, 7.213], [3.147, 9.31, 7.969], [0.279, 7.126, 11.626], [5.13, 8.005, 11.752], [5.918, 9.102, 10.857], [3.262, 2.797, 5.706], [2.335, 5.307, 8.816], [7.076, 8.268, 10.072], [6.576, 10.309, 11.674], [5.455, 3.828, 11.746], [8.709, 8.39, 12.446], [0.245, 10.005, 6.305], [3.93, 3.176, 23.39], [5.522, 3.007, 19.771], [10.253, 2.642, 16.584], [1.488, 3.176, 23.45], [6.483, 1.387, 18.881], [2.638, 4.925, 23.025], [9.138, 8.425, 21.436], [10.127, 1.4, 19.042], [0.049, 6.674, 21.926], [9.179, 10.18, 23.386], [1.699, 5.829, 16.609], [5.464, 6.696, 19.718], [10.49, 8.03, 17.544], [4.987, 8.106, 17.362], [4.238, 1.215, 17.67], [9.178, 3.179, 23.388], [6.737, 3.177, 23.443], [2.637, 1.425, 23.024], [6.418, 1.427, 21.625], [7.726, 7.714, 18.122], [7.884, 4.926, 23.017], [9.315, 8.63, 19.199], [1.488, 10.173, 23.449], [0.051, 3.177, 21.92], [9.14, 1.433, 21.432], [3.164, 0.646, 19.208], [1.092, 9.551, 16.704], [6.419, 10.277, 17.609], [8.666, 7.727, 15.322], [10.472, 3.404, 19.717], [2.637, 8.424, 23.026], [4.778, 3.22, 13.099], [6.718, 6.927, 16.021], [5.299, 6.677, 21.916], [6.414, 4.927, 21.626], [7.884, 8.426, 23.018], [0.826, 8.151, 15.152], [2.358, 8.546, 13.975], [3.89, 1.427, 21.438], [0.079, 10.127, 19.849], [6.738, 6.678, 23.442], [3.931, 10.179, 23.396], [6.166, 8.593, 19.082], [3.889, 8.431, 21.439], [4.871, 10.082, 16.336], [7.887, 1.427, 23.016], [1.166, 1.426, 21.634], [0.053, 10.174, 21.919], [7.731, 9.863, 19.636], [9.264, 5.036, 19.427], [6.402, 6.515, 14.158], [5.3, 3.177, 21.917], [6.322, 9.06, 15.332], [5.606, 5.361, 16.856], [3.102, 9.266, 15.606], [1.164, 4.928, 21.639], [1.49, 6.674, 23.456], [3.933, 6.677, 23.392], [10.052, 5.024, 17.604], [6.738, 10.178, 23.444], [9.842, 10.478, 17.48], [10.071, 6.785, 19.827], [9.135, 4.933, 21.433], [3.886, 4.931, 21.436], [9.179, 6.676, 23.397], [8.327, 2.111, 18.672], [1.166, 8.421, 21.637], [10.206, 6.525, 16.161], [5.299, 10.178, 21.92], [5.434, 4.853, 18.843], [6.366, 2.616, 17.158], [6.415, 8.428, 21.627], [8.237, 9.824, 16.051], [7.494, 4.741, 18.69], [4.458, 3.023, 16.322], [0.452, 2.996, 14.017], [5.075, 10.304, 19.773], [1.614, 1.79, 18.629], [4.925, 1.148, 15.066], [5.713, 0.442, 13.338], [1.535, 3.909, 17.78], [3.651, 4.126, 18.07], [2.455, 9.668, 18.175], [3.344, 6.874, 17.072], [0.978, 0.612, 15.325], [10.314, 5.622, 14.195], [8.252, 5.45, 15.833], [8.338, 6.618, 13.493], [8.218, 3.626, 16.904], [3.002, 2.416, 12.601]]}, "run_times": ["melt and quench of 2 cells with the learned potential PET-MAD, 64 runs (162 atoms): 2,402 to 5,779 s each on 4 vCPUs (AMD EPYC, Intel Xeon).", "r²SCAN relaxation, 122 runs (162 atoms): 155 to 1,559 s each on 16 vCPUs (AMD EPYC, Intel Xeon).", "HSE06 single point, 3 runs (162 atoms): 502 to 911 s each on 16 vCPUs (AMD EPYC, Intel Xeon)."]}